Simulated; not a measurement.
{"formula": "La6BiAs2Te3", "space_group": "C2/m", "property": "relaxed structure and formation energy", "method": {"name": "r²SCAN+rVV10", "program": "dft"}, "notes": ["A learned potential took the relaxation's first steps, and DFT finished it. No distortion of lower symmetry was looked for, except any that an order of spins or orbitals brings, so the crystal may be unstable against one.", "The values with spin–orbit coupling rest on a further run, with no atom moved. All the others leave it out.", "The hull is built from a list of measured and predicted phases of these elements, in the same method. Most of those were relaxed by a learned potential and then loosely by DFT, which in a few left the potential's cell as it was.", "Without spin–orbit coupling, which lowers free atoms of Tl, Pb, Bi and Po, the cohesive energy is too high.", "The states at the Fermi level are averaged over about 0.1 eV.", "A label such as La1 counts that element's sites, in the structure's order.", "The formation energy is relative to double hcp La, rhombohedral Bi, grey As and trigonal Te.", "Our list of phases has no other structure of this formula, so none was compared."], "values": {"formation_energy_eV_per_atom": -1.791, "energy_above_hull_meV_per_atom": 13, "cohesive_energy_eV_per_atom": 5.25, "band_gap_eV": 0.0, "states_at_fermi_level_per_eV_per_atom": 0.41, "unenhanced_sommerfeld_coefficient_mJ_per_K2_per_mol_of_atoms": 0.97, "density_g_per_cm3": 6.66, "volume_Å3_per_atom": 32.71, "magnetic_order": "none", "formation_energy_with_spin_orbit_eV_per_atom": -1.786, "band_gap_with_spin_orbit_eV": 0.0, "states_at_fermi_level_with_spin_orbit_per_eV_per_atom": 0.41, "dimensions_of_bonding": 3, "is_polar": false, "nearest_neighbours_Å": {"La–As": 3.05, "La–Te": 3.2, "La–Bi": 3.21}, "neighbours": {"La1": "2 As at 3.07 Å, 3 Te (1 at 3.23 and 2 at 3.33 Å) and 1 Bi at 3.24 Å", "La2": "3 As (1 at 3.05 and 2 at 3.08 Å) and 3 Te at 3.33 Å [LaAs₃Te₃ octahedron, angles 84 to 94°]", "La3": "1 As at 3.05 Å, 3 Te (2 at 3.20 and 1 at 3.31 Å) and 2 Bi at 3.21 Å [LaAsTe₃, with angles of 87, 89, 93 and 180°]", "Bi": "6 La (4 at 3.21 and 2 at 3.24 Å) [octahedron, angles 85 to 95°]", "As": "6 La (2 at 3.05, 2 at 3.07 and 2 at 3.08 Å)", "Te1": "6 La (4 at 3.20 and 2 at 3.33 Å)", "Te2": "6 La (1 at 3.23, 1 at 3.31 and 4 at 3.33 Å)"}, "lowest_mixture_of_other_formulas": [{"formula": "La2AsTe", "space_group": "R-3m", "share_of_atoms": 0.667, "formation_energy_eV_per_atom": -1.906, "structure_is_from": "Alexandria"}, {"formula": "La2BiTe", "space_group": "I4_1/amd", "share_of_atoms": 0.333, "formation_energy_eV_per_atom": -1.598, "structure_is_from": "Alexandria"}], "energy_above_that_mixture_meV_per_atom": 13}, "structure": {"cell": {"a": 19.751, "b": 4.5, "c": 9.099, "beta": 103.85}, "sites": [["La", "4i", 0.1689, 0, 0.1068], ["La", "4i", 0.1731, 0, 0.5696], ["La", "4i", 0.4907, 0, 0.7446], ["Bi", "2a", 0, 0, 0], ["As", "4i", 0.3318, 0, 0.6643], ["Te", "2c", 0, 0, 0.5], ["Te", "4i", 0.3368, 0, 0.1661]], "relaxed_in": "r²SCAN+rVV10", "before_relaxation": {"source": "a calculated one from the Alexandria database", "space_group": "C2/m", "cell": {"a": 19.831, "b": 4.509, "c": 9.127, "beta": 103.85}, "sites": [["La", "4i", 0.1696, 0, 0.1068], ["La", "4i", 0.1733, 0, 0.5695], ["La", "4i", 0.4903, 0, 0.7437], ["Bi", "2a", 0, 0, 0], ["As", "4i", 0.3317, 0, 0.6645], ["Te", "2c", 0, 0, 0.5], ["Te", "4i", 0.3372, 0, 0.1669]]}}, "notes_on_the_results": {"notes": ["Through its 2 As and 3 Te, La1 shares edges with 8 La, and corners with 9 La (La–As/Te–La 91 to 178°). Through its 3 As and 3 Te, La2 shares edges with 12 La, and corners with 6 La (La–As/Te–La 175 to 180°). Through its 1 As and 3 Te, La3 shares edges with 5 La, and corners with 10 La (La–As/Te–La 89 to 180°). That count leaves out Bi.", "No lower state came from starting with parallel spins. The first, coarse run had moments, which died in the relaxation."], "on_the_method": {"known_error": "On compounds with a large volume per atom in our tests, it missed measured formation enthalpies by 0.06 eV per atom and volumes by 1.7% on average. Its competing phases and elements may have used any of our builds. Put on one zero, their energies agreed within 0.13 meV per atom in nine of ten, but about one magnetic run in fifty ended in another state."}}, "run_times": {"relaxation_and_ground_state": ["The learned potential PET-MAD, first guess at the structure, which DFT may not use (12 atoms): 10 s on 4 vCPUs (Intel Xeon).", "r²SCAN+rVV10 single point (12 atoms, 24 k-points, spin-polarised): 27 s on 4 vCPUs (AMD EPYC).", "r²SCAN+rVV10 single point, 4 runs (12 atoms): from 9 s (96 k-points, light settings) to 20 s (270 k-points) on 16 vCPUs (AMD EPYC), summing to 59 s.", "r²SCAN+rVV10 relaxation, 2 runs (12 atoms, 96 k-points, spin-polarised, 4 steps): 29 to 44 s each on 16 vCPUs (AMD EPYC).", "r²SCAN+rVV10 single point with band energies (12 atoms, 135 k-points, bands at 196 k-points): 19 s on 16 vCPUs (AMD EPYC).", "r²SCAN+rVV10 single point with density of states (12 atoms, 80 k-points, 640-point k-mesh for the density of states): 24 s on 16 vCPUs (AMD EPYC).", "r²SCAN+rVV10+SOC single point with density of states (12 atoms, 80 k-points, 640-point k-mesh for the density of states): 1.7 min on 16 vCPUs (AMD EPYC).", "Together these used 76 vCPU-minutes."]}}